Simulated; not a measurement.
{"formula": "La6UO12", "space_group": "R-3", "property": "spin–orbit splittings at the band edges", "method": {"name": "r²SCAN with spin–orbit coupling", "program": "dft", "known_error": "In our tests on 11 semiconductors with no atom heavier than tellurium, r²SCAN's split-off energies were typically 5% under the measured ones (in Carrier and Wei, arXiv:cond-mat/0403409), while its gaps are usually too narrow, and its spin splittings have had only one test against measurement (Sakano et al., arXiv:1205.3005)."}, "notes": ["The bands, and so the gap, were made self-consistent with spin–orbit coupling, with no atom moved.", "The crystal has an inversion, which with time reversal keeps every level twofold, so no band's spins are split.", "Coordinates of k are in the reciprocal axes of the conventional cell.", "The remaining notes are on the crystal's structure and ground state.", "Where empty 5f levels set the gap, that in r²SCAN can be far narrower than a hybrid functional's, and we haven't tested it against measurement.", "With spin–orbit coupling a gap in r²SCAN is usually too narrow, so it needn't be nearer the real one than the gap without."], "values": {"r²SCAN_gap_without_the_coupling_eV": 2.22, "r²SCAN_gap_with_the_coupling_eV": 2.11, "valence_top_at": "near k = (0.75, −0.49, 0.21)", "conduction_bottom_at": "zone-boundary point k = (0, 1, 0.5)", "valence_spin_splitting_meV": 0, "valence_spin_splitting_coefficient_α_eV_Å": 0, "conduction_spin_splitting_meV": 0, "conduction_spin_splitting_coefficient_α_eV_Å": 0}, "structure": {"cell": {"a": 10.479, "c": 9.994}, "sites": [["La", "18f", 0.0437, 0.2533, 0.6465], ["U", "3a", 0, 0, 0], ["O", "18f", 0.0351, 0.2255, 0.4025], ["O", "18f", 0.0404, 0.1892, 0.8934]], "relaxed_in": "r²SCAN", "starting_structure": "a calculated one from the Materials Project"}, "ground_state": {"method": "r²SCAN", "program": "dft", "energy_above_hull_meV_per_atom": 0, "magnetic_order": "none"}, "notes_on_the_results": {"notes": ["Without the coupling, neither edge is a threefold level that lies clear of the other bands, so no split-off energy is given."]}, "run_times": {"this_property": ["r²SCAN+SOC single point with band energies (19 atoms, 54 k-points, with a search for the band edges over many further k-points): 10 min on 16 vCPUs (AMD EPYC)."]}}